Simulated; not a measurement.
{"fragment": "CH3CHCH", "formula": "C3H5", "face": "Ru(10-15)", "about": "Part of a network of reactions for the thermal atomic layer deposition of Ru on itself. The slab was cut from the crystal at rev-vdW-DF2's lattice (a = 2.711, c = 4.276 Å), and is 7.2 Å thick, with its lowest 50% of atoms held. It has narrow (0001) terraces, between steps of both close-packed sorts. In rev-vdW-DF2's tests of this slab with Cl, CO and an adatom, a finer k-mesh than the energies' moved an energy of adsorption by up to 0.01 eV (0.6%), a wider cell (where the site was the same) by 0.01 eV (0.6%), and more held layers by 0.13 eV (7.0%), where the percentages are of those energies' mean size.", "method": "Plane-wave PAW DFT. rev-vdW-DF2 made the structures and vibrations, from starts that learned potentials proposed, and r²SCAN+rVV10, optB88-vdW and RPBE are single points on those structures. optB88-vdW is close kin to rev-vdW-DF2, so their agreement shows little, and RPBE has no dispersion, so it binds large fragments too weakly. A star marks what is adsorbed. Each fragment is alone in its cell on a clean face, where a film that grows is crowded and rough. Energies are electronic, with no zero-point energy unless they say so. The slab is Ru80, with its lowest 40 atoms held, in a cell of 1.35 nm² by 25 Å, with a dipole correction. Its k-mesh is 2×2 shifted for structures and 3×3 for energies, which are extrapolated from a Gaussian smearing of 0.2 eV. Each energy had a search for lower electronic states. rev-vdW-DF2's also tested for a magnet, and the other methods have spin only where it found one. Free molecules and solids were relaxed in rev-vdW-DF2 too, in cells and meshes of their own, and each method has one cutoff for them and the slab. Atoms count as bonded within 1.22 times the sum of their covalent radii plus 0.1 Å, and hollows of different stacking aren't told apart. Wavenumbers are with the slab held still, so by the reduced mass the stretch of a bond to one of its atoms is too low, by up to about half where that atom is much the lighter.", "search": "The learned potential PET-MAD relaxed 112 starts, which were made by docking it at random sites. It then tried 64 changes to the lowest. Another learned potential relaxed 144 more starts. DFT relaxed 5 of the proposed structures.", "known_errors": ["Against 9 binding energies of H, O and small molecules on Ru, Rh and Ir, derived from measurements, the mean absolute error was 0.33 eV (29% of the mean size) in rev-vdW-DF2, 0.49 (43%) in r²SCAN+rVV10, 0.33 (29%) in optB88-vdW and 0.29 (25%) in RPBE. In rev-vdW-DF2, all of them were too strong. RPBE's error is mostly that of NH₃ and two alkanes, which it binds too weakly or not at all. In rev-vdW-DF2, 7 differences between them of over 0.2 eV (0.61 on average) were 25% off, and 100% had the right sign. So rev-vdW-DF2 missed our pass mark (0.2 eV and 25%, with differences under 50% off and 85% right in sign). Trends between faces are barely tested. No measured case had a halogen, a precursor or a large ligand, or was on Mo or a compound.", "A random 75 early fragments were searched again, about three times as hard and from another seed. In rev-vdW-DF2 that found a state over 0.1 eV lower (3% of a mean formation energy) in 6 of them, by at most 0.8 eV. The larger ones among them had had about 50 to 65 starts on PET-MAD, where later ones have 112."], "first_starts_that_became_something_else_on_PET-MAD": {"CH3CCH* + H*": 1}, "formation_energy_eV": {"reaction": "3 CH4(g) → CH3CHCH* + 3.5 H2(g)", "rev-vdW-DF2": 1.65, "r²SCAN+rVV10": 1.75, "optB88-vdW": 1.82, "RPBE": 2.97, "range": "1.32 eV, 64% of their mean size (0.17 eV without RPBE)", "signs": "agree"}, "in_rev-vdW-DF2": {"bonded": "C to 3 Ru; H to 1 Ru (×2); C to 2 Ru", "bonds_to_the_slab_Å": {"C1–Ru(s)": [2.09, 2.1, 2.16], "H2–Ru(s)": [1.81], "C3–Ru(s)": [2.15, 2.41], "H4–Ru(s)": [1.89]}, "own_bonds_Å": {"C1–H2": 1.22, "C1–C3": 1.48, "C3–H4": 1.19, "C3–C5": 1.53, "C5–H6": 1.1, "C5–H7": 1.1, "C5–H8": 1.1}, "bader_charge_e": -0.62, "bader_charges_e": {"C1": -0.44, "H2": -0.01, "C3": -0.18, "H4": -0.04, "C5": 0.02, "H6": 0.01, "H7": 0.02, "H8": 0.01}, "work_function_eV": {"clean": 4.87, "with_it": 4.58}, "d_band_centre_of_the_bonded_atoms_when_clean_eV": -1.45, "largest_move_of_a_slab_atom_Å": 0.09, "wavenumbers_cm-1": "91 139 189 246 308 369 380 539 580 834 932 966 1018 1093 1340 1367 1388 1422 1431 1877 2010 2904 2975 3009", "poses_and_their_eV_above_it_on_the_structures_mesh": [["C to 2 Ru; C to 1 Ru", 0.0], ["C to 3 Ru; H to 1 Ru (×2); C to 2 Ru", 0.0], ["C to 3 Ru; H to 1 Ru (×2); C to 2 Ru; C to 1 Ru", 0.02], ["C to 2 Ru (×2); H to 1 Ru", 0.08], ["C to 2 Ru; C to 1 Ru", 0.08]], "structure_Å": "C1 0.00 0.00 0.09; H2 -0.99 -0.14 0.80; C3 1.11 0.30 1.03; H4 1.62 -0.71 1.38; C5 0.75 0.99 2.35; H6 0.15 0.33 3.00; H7 0.16 1.90 2.15; H8 1.65 1.27 2.92; Ru(s) 0.11 1.41 -1.46; Ru(s) 0.42 -1.35 -1.45; Ru(s) -1.99 -0.21 -0.71; Ru(s) 2.40 1.57 -0.11; Ru(s) 2.73 -1.07 -0.10"}, "run_times": ["a search for a fragment's poses with the learned potential PET-MAD (88 atoms): 477 s on 16 vCPUs (AMD EPYC).", "relaxations with a learned potential, and not DFT (88 atoms): 18 s on one shared H100.", "rev-vdW-DF2 relaxation of a slab, 6 runs (80 to 88 atoms): 45 to 563 s each on 16 vCPUs (AMD EPYC, Intel Xeon).", "rev-vdW-DF2 single point on a slab, with a search for lower electronic states, 4 runs (80 to 88 atoms): 31 to 654 s each on 16 vCPUs (AMD EPYC, Intel Xeon).", "r²SCAN+rVV10 single point on a slab, with a search for lower electronic states, 2 runs (80 to 88 atoms): 170 to 393 s each on 16 vCPUs (AMD EPYC, Intel Xeon).", "optB88-vdW single point on a slab, with a search for lower electronic states, 2 runs (80 to 88 atoms): 45 to 206 s each on 16 vCPUs (AMD EPYC, Intel Xeon).", "RPBE single point on a slab, with a search for lower electronic states, 2 runs (80 to 88 atoms): 39 to 76 s each on 16 vCPUs (AMD EPYC).", "rev-vdW-DF2 force constants of an adsorbate by finite differences in the DFT code, 2 runs (88 atoms): 767 to 1,024 s each on 16 vCPUs (Intel Xeon)."]}